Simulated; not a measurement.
{"formula": "Ag4TiSe4", "space_group": "I-42m", "property": "electronic permittivity and Born charges", "method": {"name": "HSE06 perturbation theory, with the ions held, on the structure from r²SCAN+rVV10", "program": "our DFT code", "known_error": "In our tests of HSE06 on 19 crystals without moments, the electronic permittivity was typically 2% from the measured one, and at worst 35% too low."}, "notes": ["The indices and the reflectance, at normal incidence, hold well below the gap and above the vibrations, and the polarisability is by Clausius and Mossotti's relation. A single permittivity is a mean over directions, and the single index and the reflectance follow from the mean electronic permittivity. The principal indices are listed lowest first, and the birefringence is their spread.", "Tensors have x along a and y in the plane of a and b, and a Born tensor is that of the atom at its site's listed position, with a row for each direction of the field. An element's sites are numbered in the structure's order.", "The structure's stability wasn't tested in HSE06.", "The remaining notes are on the crystal's structure and ground state.", "r²SCAN+rVV10 puts Cu's and Ag's filled d levels too high, so such a compound's gap is typically 0.6 to 1.1 eV too narrow, and can close."], "caution": "Some of these results are doubtful; see the notes after them.", "structure": {"cell": {"a": 6.206, "c": 11.346}, "sites": [["Ag", "4c", 0, 0.5, 0], ["Ag", "4e", 0, 0, 0.2792], ["Ti", "2a", 0, 0, 0], ["Se", "8i", 0.226, 0.226, 0.1256]], "relaxed_in": "r²SCAN+rVV10", "starting_structure": "a calculated one, made by putting other elements into a structure from the Materials Project or the Crystallography Open Database and relaxing it with the learned potential PET-OMat"}, "values": {"electronic_permittivity": 7.03, "refractive_index": 2.65, "principal_refractive_indices": [2.611, 2.671, 2.671], "birefringence": 0.06, "reflectance_below_the_gap": 0.205, "electronic_polarisability_Å3_per_formula_unit": 34.8, "electronic_permittivity_tensor": [[7.13, 0, 0], [0, 7.13, 0], [0, 0, 6.82]], "born_charges_e": [{"site": "Ag1", "mean": 0.61, "tensor": [[0.62, 0, 0], [0, 0.61, 0], [0, 0, 0.61]]}, {"site": "Ag2", "mean": 1.12, "tensor": [[1.1, -0.28, 0], [-0.28, 1.1, 0], [0, 0, 1.15]]}, {"site": "Ti", "mean": 2.51}, {"site": "Se", "mean": -1.49, "tensor": [[-1.48, -0.7, -0.77], [-0.7, -1.48, -0.77], [-0.68, -0.68, -1.5]]}]}, "ground_state": {"method": "r²SCAN+rVV10", "program": "our DFT code", "energy_above_hull_meV_per_atom": 61, "magnetic_order": "none"}, "repeats": [{"of": "the electrons' response", "report": ["Electronic permittivity: no result. By our estimate, VASP's finite fields in HSE06 would take longer for this cell and gap than we allow."]}], "notes_on_the_results": {"notes": ["Where the gap without exact exchange is narrow or closed, as it is here, HSE06's electronic permittivity can be far off."]}, "run_times": {"this_property": ["Our DFT code, HSE06 single point (9 atoms, 3×3×3 k-mesh): 24 s on 16 vCPUs (Intel Xeon).", "Our DFT code, HSE06 DFPT permittivity and Born charges with their ground state (9 atoms, 3×3×3 k-mesh, further k-points of its own for the field's response): 1.8 min on 16 vCPUs (Intel Xeon).", "Together these used 34 vCPU-minutes."]}}